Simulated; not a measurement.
{"material": "amorphous Si₇₈Ca₂₂ oxide", "family": "silicate glasses and oxynitrides", "design": {"base": "Si", "second": "Ca", "second_percent": 22, "third": null, "third_percent": 0, "fourth": null, "fourth_percent": 0, "nitrogen": 0}, "nominal_atomic_percent": {"Ca": 7.91, "O": 64.03, "Si": 28.06}, "method": "One cell of this glass, which learned potentials quenched from the melt and DFT then relaxed. One cell's values scatter about the glass's. Springs kept the hot anions from pairing. So fast a quench leaves more disorder than a real glass has, and the composition may really crystallise or unmix. VASP then calculated the cells in r²SCAN+rVV10 at one k-point, without spin. A cell counts as relaxed if no force is over 0.15 eV/Å. A learned potential proposes how the ions follow a strain or a field, and directions in which it slides are pinned. That can leave one cell's modulus a fifth too high. The moduli are Voigt's averages, an upper bound. Neighbours are counted within 1.32 times the cation's usual distance to its three nearest anions, and their means are over the cations. The mean bond length averages each kind of bond's median. The formation energy is from the elements' crystals and molecules, whose runs had their own cutoff and k-meshes, with no correction. The electrons' responses are plain r²SCAN's. The spectrum is of independent electrons on a finer mesh, with the empty bands raised by HSE06's shift. Tauc's line is fitted where α is 30,000 to 200,000 per cm, and no gap is given where it ends well below the cells' lowest transitions. The index is at 633 nm, from ε∞ in a finite field, with that spectrum's dispersion.", "check_against_measurements": {"summary": "Against measurements on dense films and bulk glasses of oxides and oxynitrides, this method's mean error, and its root-mean-square error in a change, were: density 1% low and 5% (45 cases); Young's modulus 18% low and 21% (29 cases); index 1% high and 3% (34 cases); dielectric constant κ 3% low and 37% (76 cases); Tauc gap 13% low and 23% (31 cases, and 1 with no value). Over amorphous materials of all sorts, they were 1% high and 2% for 50 bond lengths, and 1% high and 13% for 53 coordination numbers. No formation energy or thermal conductivity was compared.", "properties": {"density": {"bar": "met", "least_change_taken_as_resolved": "12%"}, "Young's modulus": {"bar": "missed, with an error in a change of 21% (23% among films), against a bar of 11% and 64% for predicting no change", "least_change_taken_as_resolved": "26%"}, "refractive index": {"bar": "missed, with an error in a change of 4.1% among films, against a bar of 3.5% and 19% for predicting no change", "least_change_taken_as_resolved": "7%"}, "dielectric constant κ": {"bar": "missed, with an error in a change of 37% (45% among films), against a bar of 15% and 90% for predicting no change", "least_change_taken_as_resolved": "45%"}, "Tauc gap": {"bar": "missed, with an error in a change of 23%, against a bar of 9% and 39% for predicting no change", "least_change_taken_as_resolved": "26%"}, "mean bond length": {"bar": "missed, with an error in a change of 2.7% among films, against a bar of 2% and 22% for predicting no change", "least_change_taken_as_resolved": "4%"}, "mean coordination number": {"bar": "missed, with an error in a change of 13% (15% among films), against a bar of 10% and 69% for predicting no change", "least_change_taken_as_resolved": "17%"}}}, "atoms_in_the_cell": {"Ca": 8, "O": 64, "Si": 28}, "density_g_per_cm3": 2.566, "youngs_modulus_gpa": 67.413, "mean_coordination": 4.444, "mean_bond_length_angstrom": 1.872, "formation_energy_ev_per_atom": -3.058, "static_dielectric_constant": 6.404, "refractive_index": 1.558, "tauc_gap_ev": 6.588, "bulk_modulus_gpa": 39.493, "shear_modulus_gpa": 27.731, "electronic_dielectric_constant": 2.397, "hse06_gap_between_levels_at_gamma_ev": 5.862, "failures": [], "structure_from_the_learned_potential": {"cubic_cell_side_angstrom": 11.185, "positions_angstrom": {"Ca": [[4.125, 10.89, 6.21], [5.9, 8.01, 4.207], [9.373, 8.266, 2.209], [0.865, 3.021, 7.995], [1.081, 1.569, 4.377], [1.49, 7.513, 6.889], [4.361, 5.768, 1.191], [2.056, 8.099, 10.944]], "O": [[8.156, 9.653, 7.188], [8.539, 0.119, 10.238], [5.942, 0.132, 7.398], [6.677, 6.885, 10.422], [3.8, 6.631, 7.76], [0.647, 7.812, 9.165], [11.081, 0.04, 10.915], [9.307, 10.458, 1.417], [4.38, 10.326, 1.13], [0.283, 4.902, 6.673], [2.711, 6.069, 10.749], [9.301, 2.836, 8.24], [2.189, 9.84, 6.72], [6.579, 9.949, 2.539], [1.558, 1.782, 9.698], [1.967, 10.395, 2.122], [8.818, 1.748, 1.105], [2.385, 6.596, 5.133], [1.646, 1.329, 6.688], [4.873, 4.369, 6.811], [6.536, 9.337, 11.167], [11.059, 4.926, 1.493], [4.987, 8.554, 6.278], [5.064, 8.569, 9.037], [8.244, 0.753, 3.4], [4.429, 7.79, 0.319], [4.546, 6.398, 3.378], [7.365, 3.38, 6.573], [2.772, 8.097, 2.915], [6.731, 10.504, 5.086], [0.368, 4.111, 4.075], [0.803, 9.152, 4.189], [2.301, 10.493, 10.635], [9.582, 3.864, 10.687], [10.187, 6.395, 10.666], [9.737, 8.898, 10.566], [7.444, 2.526, 10.151], [4.266, 3.084, 2.435], [1.638, 3.081, 2.17], [5.554, 3.137, 4.672], [7.848, 6.984, 3.377], [3.399, 1.471, 4.467], [9.938, 2.953, 5.748], [8.362, 0.95, 6.517], [11.085, 10.951, 5.792], [2.182, 5.568, 2.652], [8.14, 7.393, 5.931], [5.643, 0.974, 3.308], [0.792, 4.392, 10.198], [0.459, 8.28, 1.628], [6.75, 5.43, 5.147], [0.55, 10.83, 8.483], [10.818, 1.06, 2.87], [6.381, 6.746, 7.795], [7.88, 4.913, 9.035], [10.485, 8.514, 6.293], [3.26, 3.734, 0.141], [5.255, 5.01, 9.332], [9.387, 9.483, 4.074], [2.864, 4.316, 8.678], [6.45, 0.682, 0.599], [3.041, 1.287, 0.957], [9.459, 5.386, 4.847], [9.275, 7.542, 8.375]], "Si": [[0.969, 4.496, 2.621], [8.541, 3.528, 9.516], [10.32, 7.674, 9.626], [5.612, 8.159, 10.531], [9.693, 10.448, 10.997], [7.264, 10.919, 6.656], [10.713, 4.928, 11.088], [6.128, 4.095, 5.805], [6.876, 11.181, 3.625], [2.981, 6.65, 3.694], [8.117, 6.257, 4.768], [8.709, 2.493, 6.722], [3.037, 2.778, 1.42], [1.116, 0.296, 9.873], [4.193, 5.071, 8.084], [2.398, 4.625, 10.247], [4.642, 2.162, 3.772], [5.064, 7.741, 7.624], [5.973, 10.395, 1.055], [10.637, 4.438, 5.42], [1.416, 8.961, 2.708], [10.643, 9.584, 5.0], [2.904, 10.906, 0.926], [8.988, 8.289, 6.96], [6.629, 5.89, 9.149], [9.424, 0.745, 2.274], [1.114, 11.014, 6.951], [7.802, 1.28, 11.119]]}}, "structure_relaxed_by_dft": {"cubic_cell_side_angstrom": 11.131, "positions_angstrom": {"Ca": [[4.046, 10.906, 6.257], [5.875, 7.991, 4.218], [9.284, 8.246, 2.151], [0.853, 3.025, 7.972], [1.028, 1.574, 4.392], [1.459, 7.443, 6.887], [4.397, 5.674, 1.247], [2.117, 8.067, 10.891]], "O": [[8.088, 9.571, 7.184], [8.474, 0.175, 10.164], [5.911, 0.159, 7.37], [6.794, 6.869, 10.305], [3.782, 6.591, 7.703], [0.655, 7.786, 9.158], [11.003, 0.066, 10.912], [9.188, 10.446, 1.408], [4.356, 10.193, 1.049], [0.259, 4.914, 6.68], [2.775, 6.061, 10.676], [9.289, 2.754, 8.214], [2.139, 9.774, 6.735], [6.541, 9.881, 2.52], [1.52, 1.807, 9.688], [1.97, 10.367, 2.105], [8.727, 1.794, 1.105], [2.285, 6.57, 5.086], [1.639, 1.315, 6.7], [4.871, 4.323, 6.764], [6.584, 9.302, 11.093], [10.981, 4.887, 1.517], [4.932, 8.57, 6.264], [5.035, 8.499, 9.035], [8.137, 0.798, 3.388], [4.569, 7.662, 0.394], [4.519, 6.371, 3.418], [7.369, 3.341, 6.547], [2.729, 8.038, 2.848], [6.705, 10.413, 5.069], [0.417, 4.068, 4.085], [0.792, 9.141, 4.15], [2.269, 10.458, 10.56], [9.539, 3.843, 10.628], [10.112, 6.381, 10.65], [9.652, 8.884, 10.501], [7.361, 2.567, 10.089], [4.249, 3.088, 2.444], [1.616, 3.025, 2.129], [5.583, 3.049, 4.654], [7.804, 6.94, 3.314], [3.322, 1.518, 4.479], [9.937, 2.917, 5.728], [8.35, 0.9, 6.463], [11.008, 10.913, 5.766], [2.197, 5.504, 2.62], [8.111, 7.343, 5.867], [5.511, 0.884, 3.311], [0.802, 4.42, 10.163], [0.42, 8.278, 1.581], [6.735, 5.369, 5.09], [0.466, 10.807, 8.466], [10.725, 1.074, 2.869], [6.359, 6.737, 7.702], [7.906, 4.888, 8.885], [10.43, 8.477, 6.252], [3.262, 3.722, 0.142], [5.286, 5.003, 9.269], [9.315, 9.451, 4.031], [2.874, 4.281, 8.635], [6.379, 0.695, 0.601], [3.128, 1.273, 0.939], [9.437, 5.343, 4.776], [9.242, 7.472, 8.333]], "Si": [[0.974, 4.444, 2.61], [8.511, 3.507, 9.445], [10.264, 7.648, 9.601], [5.682, 8.084, 10.494], [9.605, 10.431, 10.94], [7.221, 10.845, 6.632], [10.653, 4.915, 11.053], [6.13, 4.04, 5.769], [6.804, 11.107, 3.615], [2.945, 6.616, 3.672], [8.087, 6.208, 4.702], [8.7, 2.437, 6.69], [3.038, 2.757, 1.411], [1.07, 0.318, 9.849], [4.202, 5.037, 8.038], [2.414, 4.62, 10.196], [4.593, 2.141, 3.771], [5.028, 7.723, 7.59], [5.948, 10.327, 1.029], [10.604, 4.421, 5.403], [1.389, 8.935, 2.668], [10.573, 9.548, 4.96], [2.907, 10.851, 0.896], [8.94, 8.226, 6.925], [6.665, 5.874, 9.042], [9.326, 0.779, 2.27], [1.068, 10.955, 6.947], [7.717, 1.317, 11.059]]}}, "run_times": ["melt and quench on the learned potential PET-MAD-S 1.6 (with VASP's single points, to correct its pressure), 6 runs (100 atoms): 4,132 to 8,112 s each on 4 vCPUs (AMD EPYC, Intel Xeon).", "r²SCAN+rVV10 relaxation in VASP, 6 runs (100 atoms): 493 to 1,715 s each on 16 vCPUs (AMD EPYC, Intel Xeon).", "r²SCAN response to a field in VASP, 4 runs (100 atoms): 1,079 to 2,523 s each on 16 vCPUs (AMD EPYC, Intel Xeon).", "r²SCAN response to a field in VASP (again, by damped steps, as the Born charges had missed their sum rule), 3 runs (100 atoms): 2,355 to 3,127 s each on 16 vCPUs (AMD EPYC).", "r²SCAN+rVV10 force constants in VASP, 4 runs (100 atoms): 554 to 957 s each on 16 vCPUs (AMD EPYC).", "r²SCAN+rVV10 elastic constants in VASP, 6 runs (100 atoms): 883 to 1,369 s each on 16 vCPUs (AMD EPYC, Intel Xeon).", "HSE06 levels in VASP, 4 runs (100 atoms): 143 to 207 s each on 16 vCPUs (AMD EPYC, Intel Xeon).", "r²SCAN optical spectrum in VASP, 4 runs (100 atoms): 477 to 852 s each on 16 vCPUs (AMD EPYC)."]}